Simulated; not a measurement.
{"formula": "HfCoRhAl", "space_group": "F-43m", "property": "relaxed structure and formation energy", "method": {"name": "r²SCAN", "program": "dft", "known_error": "On magnetic metals in our tests, it missed measured formation enthalpies by 0.08 eV per atom and volumes by 2% on average. Its competing phases and elements may have used any of our builds. Put on one zero, their energies agreed within 0.13 meV per atom in nine of ten, but about one magnetic run in fifty ended in another state."}, "notes": ["A learned potential took the relaxation's first steps, and DFT finished it. No distortion of lower symmetry was looked for, except any that an order of spins or orbitals brings, so the crystal may be unstable against one.", "The values with spin–orbit coupling rest on a further run, with no atom moved and the spins started along c. All the others leave it out.", "The hull is built from a list of measured and predicted phases of these elements, in the same method. Most of those were relaxed by a learned potential and then loosely by DFT, which in a few left the potential's cell as it was.", "In our tests the cohesive energies of 22 transition metals missed by 0.4 eV per atom on average, and a compound carries its elements' errors in proportion.", "The states at the Fermi level are averaged over about 0.1 eV.", "Our list of phases has no other structure of this formula, so none was compared.", "r²SCAN puts the magnetic metals Cr, Fe and Co too low in energy beside many of their compounds, so one that has been made can seem unstable, most of all where that element is among its competing phases. In our tests, the formation energies of CoSb, Co₂P, Zr₂Co, HfCo₂, FeGe, FeSi and Cr₃Si lay about 0.1 to 0.2 eV per atom above measured ones, but those of Pt's alloys with Cr or Fe (CrPt₃, FePt, FePt₃ and Fe₃Pt) lay about as far below.", "r²SCAN can give a metal moments that are too large, or that the real one lacks, and can choose the wrong order."], "values": {"formation_energy_eV_per_atom": -0.822, "energy_above_hull_meV_per_atom": 1, "cohesive_energy_eV_per_atom": 5.85, "band_gap_eV": 0.0, "states_at_fermi_level_per_eV_per_atom": 0.28, "unenhanced_sommerfeld_coefficient_mJ_per_K2_per_mol_of_atoms": 0.67, "density_g_per_cm3": 10.41, "volume_Å3_per_atom": 14.65, "magnetic_order": "antiferromagnetic", "kind_of_order_is_decided_in_this_method": true, "net_moment_μB_per_formula_unit": 0.0, "formation_energy_with_spin_orbit_eV_per_atom": -0.826, "band_gap_with_spin_orbit_eV": 0.0, "states_at_fermi_level_with_spin_orbit_per_eV_per_atom": 0.28, "dimensions_of_bonding": 3, "is_polar": false, "nearest_neighbours_Å": {"Co–Al": 2.67, "Hf–Co": 2.67, "Hf–Rh": 2.67}, "neighbours": {"Hf": "4 Co at 2.67 Å, 4 Rh at 2.67 Å and 6 Al at 3.08 Å", "Co": "4 Al at 2.67 Å, 4 Hf at 2.67 Å and 6 Rh at 3.08 Å", "Rh": "4 Hf at 2.67 Å, 4 Al at 2.67 Å and 6 Co at 3.08 Å", "Al": "4 Co at 2.67 Å, 4 Rh at 2.67 Å and 6 Hf at 3.08 Å"}, "lowest_mixture_of_other_formulas": [{"formula": "Co2HfAl", "space_group": "Fm-3m", "share_of_atoms": 0.5, "formation_energy_eV_per_atom": -0.554, "structure_is_from": "the Materials Project"}, {"formula": "Rh2HfAl", "space_group": "I4/mmm", "share_of_atoms": 0.5, "formation_energy_eV_per_atom": -1.094, "structure_is_from": "OQMD"}], "energy_above_that_mixture_meV_per_atom": 1}, "structure": {"cell": {"a": 6.166}, "sites": [["Hf", "4a", 0, 0, 0], ["Co", "4c", 0.25, 0.25, 0.25], ["Rh", "4d", 0.75, 0.75, 0.75], ["Al", "4b", 0.5, 0.5, 0.5]], "relaxed_in": "r²SCAN", "before_relaxation": {"source": "a calculated one from the Open Quantum Materials Database", "space_group": "F-43m", "cell": {"a": 6.176}, "sites": [["Hf", "4a", 0, 0, 0], ["Co", "4c", 0.25, 0.25, 0.25], ["Rh", "4d", 0.75, 0.75, 0.75], ["Al", "4b", 0.5, 0.5, 0.5]]}}, "notes_on_the_results": {"notes": ["The formation energy is relative to hcp Hf, ferromagnetic fcc Co (lower in r²SCAN than its usual form), fcc Rh and fcc Al.", "Its electrons could fill whole bands, but these overlap the next by at least 1.28 eV."]}, "run_times": {"relaxation_and_ground_state": ["The learned potential PET-OMat, first guess at the structure, which DFT may not use (4 atoms): 8 s on 4 vCPUs (AMD EPYC).", "r²SCAN single point, 7 runs: from 3 s (4 atoms, 9×9×9 k-mesh, light settings) to 42 s (8 atoms, 720 k-points, spin-polarised) on 4 vCPUs, summing to 1.8 min.", "r²SCAN single point (16 atoms, 256 k-points, spin-polarised, light settings): 14 s on 16 vCPUs (AMD EPYC).", "r²SCAN relaxation (4 atoms, 9×9×9 k-mesh, spin-polarised, 5 steps): 15 s on 4 vCPUs (AMD EPYC).", "r²SCAN relaxation (4 atoms, 15×15×15 k-mesh, spin-polarised, 4 steps): 11 s on 16 vCPUs (AMD EPYC).", "r²SCAN single point with band energies (8 atoms, 720 k-points, bands at 186 k-points, spin-polarised): 24 s on 16 vCPUs (AMD EPYC).", "r²SCAN single point with density of states (8 atoms, 245 k-points, 1,960-point k-mesh for the density of states, spin-polarised): 14 s on 16 vCPUs (AMD EPYC).", "r²SCAN+SOC single point with density of states (8 atoms, 245 k-points, 1,960-point k-mesh for the density of states): 38 s on 16 vCPUs (AMD EPYC).", "Together these used 35 vCPU-minutes."]}}